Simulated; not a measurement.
{"formula": "UAs2", "space_group": "P2_1/m", "property": "relaxed structure and ground state", "method": {"name": "r²SCANh", "program": "dft", "in_general": "The crystal is relaxed with density functional theory in a plane-wave PAW code, using r²SCANh, a hybrid of r²SCAN with a tenth of exact exchange, with spin. DFT starts from a learned potential's guess (PET-MAD or PET-OMat) where that lies near the starting structure, and from the starting structure too where the guess goes far. A few collinear magnetic orders are tried wherever a moment survives, and the relaxation keeps the starting symmetry unless such an order lowers it. All this is at 0 K, for perfectly ordered crystals, without zero-point energy, spin–orbit coupling, a Hubbard U or long-range dispersion forces. Here r²SCAN relaxes each crystal first and searches its magnetic orders. r²SCANh then relaxes it again on a coarser k-mesh, and its energy is corrected to the usual mesh by the change that r²SCAN shows between the two. That leaves an error of about 2 meV per atom in an insulator, and up to 20 in a metal. Where both functionals give a crystal no moments and a gap of over 0.15 eV, and r²SCAN shows that the coarser mesh displaces its structure, that is corrected in the same way.", "caveats": ["Elemental U has several states of the f electrons in r²SCANh, and we haven't checked that the lowest is found. So a formation energy is less sure than usual.", "The moments on uranium are the spins alone, without the orbital moment, which opposes the spin and is usually as large or larger. The real moments on uranium, and their order, may be quite different, and in many such metals they vanish."]}, "notes": ["The moments on uranium are the spins alone, without the orbital moment, which opposes the spin and is usually as large or larger. The real moments on uranium, and their order, may be quite different, and in many such metals they vanish.", "Uranium has no stable isotope, so this crystal is radioactive.", "r²SCANh began from r²SCAN's result, and ran on a coarser k-mesh. Its energy is corrected to the usual mesh by the change that r²SCAN shows between the two, which in a metal leaves it uncertain by 5 to 20 meV per atom.", "Elemental U has several states of the f electrons in r²SCANh, and we haven't checked that the lowest is found. So a formation energy is less sure than usual."], "caution": "Some of these results are doubtful; see the notes after them.", "values": {"volume_Å3_per_atom": 22.33, "density_g_per_cm3": 9.61, "formation_energy_eV_per_atom": -1.052, "band_gap_eV": 0.0, "magnetic_order": "antiferromagnetic", "net_spin_moment_μB_per_formula_unit": 0.0, "largest_atomic_spin_moment_μB": 2.03}, "structure": {"cell": {"a": 4.047, "b": 3.924, "c": 8.441, "beta": 91.01}, "sites": [["U", "2e", 0.2381, 0.25, 0.2857], ["As", "2e", 0.2547, 0.25, 0.6366], ["As", "2e", 0.7112, 0.25, 0.9987]], "relaxed_in": "r²SCANh", "starting_structure": "a measured one from the Crystallography Open Database", "before_relaxation": {"space_group": "P4/nmm", "origin_choice": 2, "cell": {"a": 3.954, "c": 8.116}, "sites": [["U", "2c", 0.25, 0.25, 0.2827], ["As", "2a", 0.75, 0.25, 0], ["As", "2c", 0.25, 0.25, 0.641]]}}, "measured": ["Measured at an unlisted temperature, in space group P4/nmm: a = 3.954 Å and c = 8.116 Å (Journal de Physique (Paris) 26, 561, 1965; COD 1541347). The relaxed volume is 5.6% larger. The relaxed crystal is less symmetric than the measured one: its cell's shape differs by strains of up to 2.6%, and its atoms are displaced by up to 0.15 Å."], "notes_on_the_results": {"notes": ["Relaxed UAs₂: space group P2_1/m, 6 atoms in the primitive cell, 22.33 Å³ per atom, 9.61 g/cm³", "The crystal began in space group P4/nmm with 6 atoms in the primitive cell, and lost some of that symmetry.", "Neighbours: U has 9 As at 2.88 to 3.20 Å. As1 has 5 U (2 at 2.88, 2 at 2.91 and 1 at 2.96 Å). As2 has 4 As (2 at 2.60 and 2 at 3.05 Å, the nearest two 98° apart) and 4 U (3 at 3.11 and 1 at 3.20 Å). The shortest U–U distance is 3.92 Å.", "Formation energy: −1.052 eV per atom, from α-U (space group Cmcm) and grey As (space group R-3m).", "Magnetism: antiferromagnetic, with no net moment. Spins are parallel out to 3.92 Å, and opposed in all of the U–U pairs at 4.05 Å and in none at 4.57 Å. The spins form (100) layers 1.9 to 2.1 Å apart, two up and two down. The moments within atomic spheres, whose radii are about 0.4 of each atom's shortest bond and so grow with it, are U ±2.03, As2 ±0.04 μB. This order is the lowest that a search in r²SCAN found from seven collinear starts. In r²SCAN itself, the best order with opposed spins lies 52 meV per U below parallel spins.", "A second start, with a U on the open shells, didn't converge in at least one of the states that were compared. So a lower state may have been missed, which can lie 0.2 eV per atom below this one.", "r²SCAN had relaxed the crystal to 21.90 Å³ per atom.", "Band gap (r²SCANh): none, so it is a metal. The run keeps the crystal's symmetry, so it would miss a gap that needs orbitals or charges to order."]}, "run_times": {"this_calculation": ["r²SCAN single point, 13 runs: from 16 s (6 atoms, 64 k-points, spin-polarised) to 88 s (12 atoms, 64 k-points, spin-polarised) on 4 vCPUs, summing to 12 min.", "r²SCAN single point, 8 runs (12 atoms, spin-polarised): from 26 s to 4.9 min (both of those: 192 k-points, light settings) on 16 vCPUs, summing to 14 min.", "r²SCAN relaxation, 4 runs (spin-polarised): from 48 s (6 atoms, 294 k-points, 8 steps) to 26 min (12 atoms, 168 k-points, 12 steps) on 16 vCPUs (AMD EPYC), summing to 35 min.", "r²SCAN relaxation, with its SCF unconverged (12 atoms, 168 k-points, spin-polarised): 2.5 min on 16 vCPUs (AMD EPYC).", "r²SCANh single point, 3 runs (12 atoms, 64 k-points, spin-polarised): 10 to 25 min each on 16 vCPUs, summing to 50 min.", "PBEsol+U single point, 4 runs (12 atoms, 12 k-points, spin-polarised): 14 to 33 s each on 4 vCPUs (AMD EPYC), summing to 91 s.", "PBEsol+U search for the lowest filling of the orbitals, 2 runs (12 atoms, 12 k-points, spin-polarised, light settings): 66 s to 7.1 min each on 4 vCPUs (AMD EPYC).", "r²SCANh single point, with its SCF unconverged, 2 runs (12 atoms, 64 k-points, spin-polarised): 6.7 to 11 min each on 16 vCPUs (Intel Xeon).", "r²SCANh relaxation, 2 runs (12 atoms, 64 k-points, spin-polarised): 29 min (5 steps) and 88 min (7 steps) on 16 vCPUs (Intel Xeon).", "Together these used 64 vCPU-hours."]}}